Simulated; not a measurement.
{"formula": "Ba4Hf3O10", "space_group": "I4/mmm", "property": "band gap under pressure", "method": {"name": "r²SCAN, from cells of slightly less and more volume with the shape and atoms relaxed, at 0 K", "program": "dft", "known_error": "In our tests of r²SCAN on nine mostly stiff crystals without moments, the gap's dE/d ln V was on average 1.0 eV from the measured one and its dE/dP 7 meV per GPa, though a soft crystal's error per GPa can be many times that."}, "notes": ["The slopes leave out spin–orbit coupling, which can change them.", "The remaining notes are on the crystal's structure and ground state.", "The gap in r²SCAN is typically 20 to 30% too narrow, by our tests."], "caution": "Some of these results are doubtful; see the notes after them.", "values": {"gap_slope_with_pressure_meV_per_GPa": 14.4, "gap_slope_with_log_volume_eV": -2.05, "least_direct_gap_slope_with_log_volume_eV": -0.5, "hydrostatic_bulk_modulus_GPa": 143}, "structure": {"cell": {"a": 4.175, "c": 30.162}, "sites": [["Ba", "4e", 0, 0, 0.2963], ["Ba", "4e", 0, 0, 0.4313], ["Hf", "2a", 0, 0, 0], ["Hf", "4e", 0, 0, 0.1394], ["O", "4c", 0, 0.5, 0], ["O", "4e", 0, 0, 0.0693], ["O", "4e", 0, 0, 0.2082], ["O", "8g", 0, 0.5, 0.1386]], "relaxed_in": "r²SCAN", "starting_structure": "a calculated one from the Alexandria database"}, "ground_state": {"method": "r²SCAN", "program": "dft", "energy_above_hull_meV_per_atom": 0, "band_gap_eV": 4.2, "band_gap_with_spin_orbit_eV": 4.16, "magnetic_order": "none"}, "notes_on_the_results": {"notes": ["With 2% less and more volume (steps of 0.02 in ln V), and the shape and atoms relaxed, the pressure changes by +3.00 and −2.71 GPa, which is a bulk modulus of 143 GPa. Each 1% of volume changes a by 0.31% and c by 0.38%.", "The r²SCAN gap changes by +40 meV when squeezed and by −42 meV when stretched, so dE/d ln V is −2.05 eV and dE/dP is 14.4 meV per GPa.", "The least direct gap changes by +7 meV when squeezed and by −13 meV when stretched, so its dE/d ln V is −0.50 eV and its dE/dP is 3.5 meV per GPa. The two sides differ, so that slope is rough.", "A slope of under 1 eV in the volume is within the method's error, so even its sign is unsure."]}, "run_times": {"this_property": ["r²SCAN relaxation in a fixed cell, 5 runs (17 atoms, 243 k-points): from 25 s (4 steps) to 61 s (6 steps) on 16 vCPUs, summing to 3.4 min.", "r²SCAN single point with band energies, 3 runs (17 atoms, 49 k-points, bands at 35 k-points): 17 to 18 s each on 4 vCPUs (AMD EPYC), summing to 52 s.", "Together these used 57 vCPU-minutes."]}}